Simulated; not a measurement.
{"formula": "YMnRhSi2", "space_group": "I-4m2", "property": "magnetocrystalline anisotropy and orbital moments", "method": {"name": "r²SCAN with spin–orbit coupling, in the projected form, by second variation, summed by tetrahedra", "program": "dft", "known_error": "On 20 ferromagnetic metals in our tests, given their measured structures and orders, it had the measured easy direction for 16 and the anisotropy constant within a factor of two for 10, but another order can reverse its sign. r²SCAN has no unique form for spins that can tilt. On 60 random magnets with small cells, in the DFT code but with smearing, older PAW data and coarser k-meshes, the spin–orbit part in its multicollinear form, which we trust less, differed from the projected form's by a median of 21%, and had the other sign for 6. In the projected form, second variation came within 10% of self-consistent runs for 56 of the 58 of those that had both."}, "notes": ["These values belong to the calculated collinear order, which may well not be the real one, and another order would have others.", "In the calculated order, spins are opposed in half of the Mn–Mn pairs at 3.97 Å and in all at 5.62 Å. The real crystal's pattern can be another.", "The anisotropy is for 0 K, and includes the dipolar energy. We haven't tested the orbital moments against measurements.", "The remaining notes are on the crystal's structure and ground state.", "r²SCAN can give a metal moments that are too large, or that the real one lacks, and can choose the wrong order."], "caution": "Some of these results are doubtful; see the notes after them.", "values": {"anisotropy_constant_MJ_per_m3": 0.035, "anisotropy_energy_meV_per_magnetic_atom": 0.018, "easy_axis": "[3 0 −1]", "hard_axis": "[1 0 0.44]", "direction_is_clear_of_the_k_point_error": false, "orbital_moments_μB": {"spins along [3 0 −1]": {"Y": 0.0, "Mn": 0.023}, "spins along b": {"Y": 0.002, "Mn": 0.023}}}, "structure": {"cell": {"a": 3.975, "c": 10.369}, "sites": [["Y", "2a", 0, 0, 0], ["Mn", "2c", 0, 0.5, 0.25], ["Rh", "2d", 0, 0.5, 0.75], ["Si", "4e", 0, 0, 0.3845]], "relaxed_in": "r²SCAN", "starting_structure": "a calculated one, made by putting other elements into a structure from the Materials Project or the Crystallography Open Database and relaxing it with the learned potential PET-OMat"}, "ground_state": {"method": "r²SCAN", "program": "dft", "energy_above_hull_meV_per_atom": 0, "magnetic_order": "antiferromagnetic"}, "notes_on_the_results": {"notes": ["Spin–orbit coupling is added to the collinear state by second variation. In r²SCAN the spin moments within atomic spheres are Mn ±3.30; Si ±0.05 and 0.00 μB.", "The easiest direction comes out as [3 0 −1]. Spins along b cost 0.0180 meV per magnetic atom more, and along [1 0 0.44], the hardest, 0.0954. The barrier between the first two is K = 0.0352 MJ/m³, to within about 0.0223 from the k-points and how they are summed. K is too near its error, so which direction is easier isn't settled. The order has less symmetry than the crystal, and this is for the domain whose spins are reversed by the shortest step along a and kept by that along b.", "In meV per magnetic atom, the energy along b less that along [3 0 −1] is made of +0.042 from spin–orbit coupling in second variation with smearing, +0.008 from removing the smearing and −0.032 from the dipolar fields between the atoms (without a sample's shape). Half the change in each element's spin–orbit energy is Y +0.007, Mn +0.128, Rh −0.100, Si +0.007. That splits what two elements cause together equally between them, and would add up to the first part if second order were exact.", "Orbital moments are means over a site's atoms, projected on orthogonalised (Löwdin) atomic orbitals, in second variation, and positive where parallel to the atom's spin.", "The elements' parts nearly cancel, so second variation may be far off a self-consistent result.", "The dipolar part is summed over the spin density of the run without spin–orbit coupling. It leaves out each atom's field on itself, taking an atom to be all the points that lie nearest to it. With touching spheres as the atoms, it would be −0.031 meV per magnetic atom, in place of −0.032.", "In its projected form, r²SCAN sees the spin density only along the direction that is being tested, so a tilt of the spins away from that direction has no exchange field.", "The finest k-mesh has 2,304 points. The directions' energies are summed on it by tetrahedra, which have no smearing but converge more slowly with the k-mesh. The density, the spin and orbital moments and the elements' shares have a Gaussian smearing of 0.1 eV. The PAW data and the cutoff, of 528 eV, are the defaults of the DFT code.", "The remaining notes are on the crystal's structure and ground state.", "In its magnetic order, a distortion shifts atoms by up to 0.01 Å, which is averaged out in the structure that is given."]}, "run_times": {"this_property": ["r²SCAN single point (10 atoms, 288 k-points, spin-polarised): 25 s on 8 vCPUs (Intel Xeon).", "NumPy and SciPy, dipolar sum over the spin density: 4 s on 8 vCPUs (Intel Xeon).", "r²SCAN single point with force-theorem magnetic anisotropy, continued from the converged state (10 atoms, 288 k-points, 2,304-point k-mesh for the non-self-consistent bands, spin-polarised): 9.2 min on 8 vCPUs (Intel Xeon).", "Together these used 77 vCPU-minutes."]}}